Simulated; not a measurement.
{"formula": "TiRuPdAl", "space_group": "P4mm", "property": "Mössbauer parameters", "of": {"nucleus": "99Ru"}, "method": {"name": "r²SCAN", "program": "dft", "known_error": "In our tests its isomer shifts missed 11 measured ones by 0.06 mm/s on average, of a range of 1.9."}, "notes": ["The parameters are for atoms at rest. Velocities are for the γ ray of 89.4 keV. The coupling is eQVzz, for the excited level's tabulated quadrupole moment Q of +231 mb (Stone, IAEA, INDC(NDS)-0833, 2021).", "The isomer shift is against Ru metal, from the density at the nucleus by a straight line that is fitted to the measured shifts of 11 sites. Four of those are complex ions, which we calculated in salts of our own choice. We haven't compared this nucleus's calculated couplings with measured ones."], "values": {"sites": {"Ru": {"isomer_shift_mm_per_s": -0.22, "quadrupole_coupling_mm_per_s": -0.17, "Vzz_1e21_V_per_m2": -2.14, "asymmetry": 0, "Vzz_axis": "along c"}}}, "structure": {"cell": {"a": 3.12, "c": 5.911}, "sites": [["Ti", "1a", 0, 0, 0], ["Ru", "1b", 0.5, 0.5, 0.2322], ["Pd", "1b", 0.5, 0.5, 0.7294], ["Al", "1a", 0, 0, 0.4857]], "relaxed_in": "r²SCAN", "starting_structure": "a calculated one from the Alexandria database"}, "ground_state": {"method": "r²SCAN", "program": "dft", "energy_above_hull_meV_per_atom": 77, "magnetic_order": "none"}, "notes_on_the_results": {"notes": ["By Löwdin's projections, Ru's d orbitals hold 7.51 electrons, and dxy + dx²−y² − (dxz + dyz)/2 − dz² is −0.06, with z along the axis of Vzz. These counts move charge from anions to cations, so they compare only between sites with like neighbours, and to about 0.03 electron. A positive imbalance makes Vzz more positive, but uneven p orbitals, which aren't counted, often outweigh it."]}, "run_times": {"this_property": ["r²SCAN single point with electric field gradients (4 atoms, 16,848 k-points): 31 s on 16 vCPUs (Intel Xeon).", "r²SCAN single point with electric field gradients (4 atoms, 6,776 k-points): 64 s on 4 vCPUs (Intel Xeon).", "r²SCAN single point (4 atoms, 3,584 k-points): 53 s on 4 vCPUs (Intel Xeon).", "Together these used 16 vCPU-minutes."]}}